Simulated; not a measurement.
{"formula": "WMoRh2", "space_group": "Pmm2", "property": "orbital make-up of the electronic states", "method": {"name": "r²SCAN, with Löwdin's projections of the states", "program": "our DFT code", "known_error": "In our tests on 61 crystals, our DFT code and VASP agreed within 0.05 eV on a centre and 1 point on a share nine times in ten, but another choice of orbitals often changes a share by 10 to 60% of itself, and typically moves a centre by 0.1 eV, or by 0.3 for an early metal's d and 0.7 for a metal's p."}, "notes": ["Our DFT code projects the states on free atoms' orbitals, made orthogonal by Löwdin's method, and our own script averages over energy, so counts and shares are approximate.", "A shell's centre is the mean energy of the middle 80% of its filled states, over all its element's atoms, and its marks are the means around their 10% and 90% points. Its count includes its share of the bonds, so a formally empty shell has one too.", "Energies are from the Fermi level, and states are counted down to −12 eV, or −17 for W 5d and Mo 4d. A shell may have gaps between its marks, so its centre is a mean and needn't be a level. Weight in a distant band can pull a mark far out, and the centre too.", "Densities of states are of both spins, and are converged to about 5%, except beside narrow peaks and in dips. Those at the Fermi level are averaged over about 0.1 eV, so beside a steep edge they take in its tail.", "The rest of the states lies in shells that aren't named, such as most elements' outer s, or in no orbital, as between the atoms. Most metals' empty p shells aren't projected on, so their neighbours' counts and shares take in part of that weight.", "These states are calculated without spin–orbit coupling, which would split W 5d."], "values": {"filled_shells": {"W 5d": {"electrons_per_atom": 4.8, "centre_eV": -2.74, "lower_mark_eV": -5.4, "upper_mark_eV": -0.5}, "Mo 4d": {"electrons_per_atom": 5.2, "centre_eV": -2.56, "lower_mark_eV": -5.3, "upper_mark_eV": -0.4}, "Rh 4d": {"electrons_per_atom": 8.1, "centre_eV": -3.2, "lower_mark_eV": -5.3, "upper_mark_eV": -1.1}}, "states_at_the_fermi_level_per_eV_per_atom": 0.71, "mean_states_per_eV_per_atom_in_ranges_from_the_fermi_level": {"−1.5 to 0 eV": 1.11, "−0.3 to 0 eV": 0.91, "0 to 0.3 eV": 0.59, "0 to 1.5 eV": 0.62}, "shares_at_the_fermi_level_percent": {"Rh 4d": 32, "Mo 4d": 30, "W 5d": 26, "the rest": 12}, "states_at_the_fermi_level_per_eV_per_atom_of_its_element": {"W 5d": 0.73, "Mo 4d": 0.87, "Rh 4d": 0.45}}, "structure": {"cell": {"a": 2.739, "b": 4.417, "c": 4.809}, "sites": [["W", "1a", 0, 0, 0], ["Mo", "1b", 0, 0.5, 0.3437], ["Rh", "1c", 0.5, 0, 0.4967], ["Rh", "1d", 0.5, 0.5, 0.8449]], "relaxed_in": "r²SCAN", "starting_structure": "a calculated one from the Open Quantum Materials Database"}, "ground_state": {"method": "r²SCAN", "program": "our DFT code", "energy_above_hull_meV_per_atom": 28, "magnetic_order": "none"}, "notes_on_the_results": {"notes": ["Within 1.5 eV of the Fermi level the density of states, per eV and atom and averaged over about 0.1 eV, is highest (1.36) at −1.15 eV. Within 1.5 eV of the Fermi level it is lowest (0.47) at +0.60 eV."]}, "run_times": {"this_property": ["Our DFT code, r²SCAN single point with density of states (4 atoms, 832 k-points, 5,040-point k-mesh for the density of states): 56 s on 4 vCPUs (AMD EPYC)."]}}